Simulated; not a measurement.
{"formula": "Mn(SO4)2", "space_group": "C2/m", "property": "band gap and magnetic moments under pressure", "method": {"name": "r²SCAN+U+rVV10 (U = 1.7 eV on Mn), from cells of slightly less and more volume with the shape and atoms relaxed, at 0 K", "program": "dft", "known_error": "In our tests of r²SCAN on nine mostly stiff crystals without moments, the gap's dE/d ln V was on average 1.0 eV from the measured one and its dE/dP 7 meV per GPa, though a soft crystal's error per GPa can be many times that, and those tests say nothing of a magnet's slopes."}, "notes": ["Its molecules, chains or layers are only weakly bound to one another, so the modulus, and any slope per GPa, is rough.", "The remaining notes are on the crystal's structure and ground state.", "In our tests on oxides, the gap in r²SCAN with a U missed measured ones by 0.5 eV on average, and was about as often too wide as too narrow.", "r²SCAN+U+rVV10 can choose the wrong magnetic order, or give one to a crystal that really has none."], "caution": "Some of these results are doubtful; see the notes after them.", "values": {"gap_slope_with_pressure_meV_per_GPa": 20.2, "gap_slope_with_log_volume_eV": -0.33, "least_direct_gap_slope_with_log_volume_eV": -0.76, "log_moment_slope_with_log_volume": 0.1, "hydrostatic_bulk_modulus_GPa": 16.5}, "structure": {"cell": {"a": 9.196, "b": 6.656, "c": 4.486, "beta": 98.91}, "sites": [["Mn", "2a", 0, 0, 0], ["S", "4i", 0.1954, 0, 0.6547], ["O", "4i", 0.1641, 0, 0.3171], ["O", "4i", 0.3498, 0, 0.7463], ["O", "8j", 0.1126, 0.1724, 0.777]], "relaxed_in": "r²SCAN+U+rVV10 (U = 1.7 eV on Mn)", "starting_structure": "a calculated one from the Alexandria database"}, "ground_state": {"method": "r²SCAN+U+rVV10", "program": "dft", "energy_above_hull_meV_per_atom": 63, "band_gap_eV": 1.99, "magnetic_order": "antiferromagnetic"}, "notes_on_the_results": {"notes": ["With 2% less and more volume (steps of 0.02 in ln V), and the shape and atoms relaxed, in the same magnetic order, the pressure changes by +0.37 and −0.29 GPa, which is a bulk modulus of 16.5 GPa. Each 1% of volume changes a by 0.54%, b by 0.40% and c by 0.04%, and the angles too.", "The r²SCAN+U+rVV10 gap changes by +7 meV when squeezed and by −6 meV when stretched, so dE/d ln V is −0.33 eV and dE/dP is 20.2 meV per GPa.", "The least direct gap changes by +16 meV when squeezed and by −14 meV when stretched, so its dE/d ln V is −0.76 eV and its dE/dP is 46.0 meV per GPa.", "The integral of the spin density's size, which is 0.33 μB per atom, changes by −0.21% when squeezed and by +0.19% when stretched, so d ln m/d ln V is 0.10.", "A slope of under 1 eV in the volume is within the method's error, so even its sign is unsure.", "The remaining notes are on the crystal's structure and ground state.", "The crystal's relaxation moved far from the starting structure."]}, "run_times": {"this_property": ["r²SCAN+U+rVV10 relaxation in a fixed cell, 9 runs (22 atoms, 144 k-points, spin-polarised): from 18 s (1 step) to 44 s (6 steps) on 16 vCPUs (AMD EPYC), summing to 4.4 min.", "r²SCAN+U+rVV10 single point with band energies, 3 runs (22 atoms, 144 k-points, bands at 61 k-points, spin-polarised): 20 to 23 s each on 16 vCPUs (AMD EPYC), summing to 64 s.", "Together these used 87 vCPU-minutes."]}}